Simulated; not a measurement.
{"formula": "Ni3TeO6", "space_group": "R3", "property": "sound speeds, the Debye temperature, and rough estimates of the thermal conductivity", "method": {"name": "Christoffel's equation for sound, starting from the crystal as relaxed in revPBE", "program": "dft", "run_in": "revPBE", "by_quantity": ["Debye temperature, longitudinal speed of sound, transverse speed of sound: revPBE, from the elastic constants"], "in_general": "The elastic constants, from strained cells in the ground state's own method, give the speeds and the Debye temperature. Cahill's model gives the conductivity of a glass, and Slack's formula a rough one for the crystal, with no scattering calculated and the anharmonicity guessed from Poisson's ratio. In our test on 51 measured crystals, with r²SCAN's elastic constants, Slack's was typically off by a factor of 2.6, either way. The ground state's own program gives the stresses. Our own scripts fit the elastic constants to them, and apply the published formulas."}, "structure": {"cell": {"a": 5.183, "c": 14.09}, "sites": [["Ni", "3a", 0, 0, 0], ["Ni", "3a", 0, 0, 0.2018], ["Ni", "3a", 0, 0, 0.4944], ["Te", "3a", 0, 0, 0.6931], ["O", "9b", 0.0284, 0.6799, 0.7611], ["O", "9b", 0.0338, 0.3689, 0.2658]], "relaxed_in": "revPBE", "starting_structure": "a measured one from the Crystallography Open Database"}, "values": {"longitudinal_sound_speed_of_a_polycrystal_in_km/s": 6.25, "shear_sound_speed_of_a_polycrystal_in_km/s": 3.31, "Debye_mean_of_the_sound_speeds_in_km/s": 3.69, "highest_sound_speed_in_any_direction_in_km/s": 6.48, "lowest_sound_speed_in_any_direction_in_km/s": 3.12, "acoustic_impedance_of_a_polycrystal_in_MRayl": 38.0, "Debye_temperature_from_the_elastic_constants_in_K": 496, "least_lattice_thermal_conductivity_at_300_K_by_Cahill's_model_in_W/(m_K)": 1.21, "lattice_thermal_conductivity_at_300_K_by_Slack's_formula_in_W/(m_K)": 7.3}, "notes_on_the_results": {"notes": ["Sound, from the elastic constants by the DFT code's revPBE: in a polycrystal 6.25 km/s lengthwise and 3.31 in shear, from a bulk modulus of 149 GPa, a shear modulus of 66.5 GPa and a density of 6.07 g/cm³. Its acoustic impedance is 38.0 MRayl.", "The three waves' speeds in km/s are 6.45, 3.45 and 3.15 along a; 6.03, 3.21 and 3.21 along c. Over all directions they range from 3.12 to 6.48.", "Debye temperature: 496 K, from a mean speed of 3.69 km/s, which is over the single crystal's directions and weights the slowest waves most.", "Cahill's model gives 1.21 W/(m K) at 300 K for the conductivity that its lattice would have as a glass, which is roughly the least that it could have.", "Slack's formula gives 7.3 W/(m K) at 300 K, for 10 atoms in the primitive cell and a Grüneisen parameter of 1.81, which is only guessed from Poisson's ratio, 0.31. No scattering of phonons was calculated."]}, "run_times": {"this_calculation": ["revPBE relaxation in a fixed cell for the elastic constants, 5 runs (10 atoms, 13×13×13 k-mesh, spin-polarised): from 85 s (4 steps) to 12 min (6 steps) on 16 vCPUs (AMD EPYC), summing to 38 min."]}}